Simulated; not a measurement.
{"property": "core-level binding energies and their shifts (XPS)", "surface": "hydroxylated α-Al₂O₃(0001), with 15.3 bridging OH per nm²", "species": "MoOCl4 (tetrachlorooxomolybdenum), adsorbed whole. Its Mo is bonded to 1 O of the surface. It accepts 6 hydrogen bonds. Within the slab 1 Al–O bond opened.", "structure_from": "r²SCAN+rVV10 in our DFT code relaxed it, after a search with a learned potential. It's a structure in which the adsorbate stays whole, but not the lowest.", "series": ["Core levels after adsorption of compounds of Mo on hydroxylated α-Al₂O₃(0001), with 15.3 bridging OH per nm², changing the ligands", "Core levels after adsorption of MoOCl4 on hydroxylated crystalline oxides, changing the oxide", "Core levels after adsorption of MoOCl4 on the metals, nitrides and oxides that meet in selective deposition, changing the surface", "Core levels after adsorption of MoOCl4 on α-Al₂O₃(0001), changing how the surface is ended"], "slab": "The slab was cut from the bulk crystal, with 4 Al–O₃–Al layers, of which the lowest is held. Each outer Al was replaced by three H. Its back is bare and relaxed. Here its cell has 49 Al, 85 O, 21 H, Mo and 4 Cl in all, on 1.37 nm², which makes 0.73 of the added species per nm².", "definition": "A binding energy is the energy that takes one electron out of that atom's core shell, with the other electrons relaxed and the nuclei held, as in the main line of an X-ray photoelectron spectrum (XPS). It counts from the clean face's vacuum level, with the substrate's own lines held where they are on the clean face, as spectra are aligned in practice. A measured spectrum counts from the sample's Fermi level, and so lies several eV lower, so it's the distances between the lines here, the substrate's included, that compare with one. A shift is this line less the other, so that a positive one is a higher binding energy. Its initial-state part is the change in the depth of the shell's Kohn–Sham level without a hole, and its final-state part is the rest, which is negative where the hole is better screened. Satellites, multiplets and vibrations are left out.", "method": "Plane-wave PAW DFT in VASP 6.6.1, in r²SCAN, HSE06 and PBEsol, all on that one structure, with a cutoff of 450 eV, real-space projectors, Gaussian smearing of 0.05 eV, the Γ point, and the Coulomb kernel cut off across the vacuum. The PAW files are Al_GW, O, H, Mo_sv and Cl_GW. Each energy is the difference of two self-consistent total energies, with and without the hole (ΔSCF). The hole is spherical and has no spin, and the rest of the core is frozen. The runs have no spin. The electron leaves the slab. Our own classical correction turns the thin slab, with a hole in every cell, into a thick solid with one hole. It treats the hole as a charge in a layered dielectric (after Komsa and Pasquarello, Phys. Rev. Lett. 110, 095505, 2013), whose permittivity is the slab's own answer to a field in r²SCAN. With a hole the bands' fillings are held, with few or no empty bands, so VASP's warnings of too few bands and of their order are expected. The energy is minimised until a step gains under 3 meV, or for at most 16 steps (twice, if those still gain over 30), in PBEsol from the ground state's orbitals, and then in each other functional from the last one's. That aims at the state which grows out of the ground state, though where the hole pulls an empty level down, electrons can drift into it. Charges are Bader's, from critic2, and count the hole's own. They're only a rough guide to a shift, since a hole makes its atom's basin swell, and the border between two atoms of one element moves easily. So a species' gain of Bader electrons overstates what the hole draws from the slab, most of all where its atom is bonded to the surface. A bond here is a distance within about 0.4 Å of the sum of two covalent radii.", "scale": "", "known_errors": "Our lab check was on OH, water and small molecules on oxides, half of them on TiO₂. r²SCAN missed 14 measured shifts between two lines of one element in one sample by 0.30 eV on average, or 11% of their mean size (HSE06 by 0.31 eV and PBEsol by 0.29 eV), and by 1.1 at most, and had the right sign in 14 of the 14 of 0.2 eV or more. It missed 4 distances between lines of unlike elements by 0.34 eV on average, or 0.16% (HSE06 by 0.26 eV and PBEsol by 0.53 eV), and by 0.5 at most. That met our own marks. It had no case like this one, with such a species on this sort of substrate, so these values' errors may be larger. A transition metal's own line in a compound is less sure: r²SCAN missed 6 measured shifts of Ti, Cr, Fe and Co between gases by 0.45 eV on average, or 18% (HSE06 by 0.30 eV). The scale of Mo and Al is set in a metallic crystal, and carries over to other materials less well. On such scales r²SCAN's binding energies of gases were off from measurements by -0.1 to +0.1 eV for Sn, -1.2 to -0.3 eV for Ti, -1.1 to -0.3 eV for Cr, +0.3 to +0.4 eV for Fe and +0.2 to +0.9 eV for Co (at most 0.3%), and no other element was tested. A distance between such a line and another element's has that error too, and shifts between like compounds should be surer. On the molecules by which we chose the PAW files, r²SCAN's shifts differed on average from those of all-electron PySCF, whose whole core relaxes, by 0.17 eV for Mo (3%; 4 molecules; 0.04 eV in the final-state part alone), 0.09 eV for Cl (3%; 7 molecules; 0.03 eV in the final-state part alone), 0.03 eV for O (2%; 8 molecules; 0.05 eV in the final-state part alone) and 0.15 eV for Al (6%; 6 molecules; 0.09 eV in the final-state part alone). In tests on a few insulators and semiconductors, a line moved by 0.03 eV on average and 0.16 at most with the holes twice as far apart, at the same coverage (21 holes, in PBEsol); by 0.03 eV on average and 0.10 at most with a thicker slab (9 holes, in PBEsol); by 0.01 eV on average and 0.08 at most with a finer k-mesh (15 holes, in PBEsol); by 0.03 eV on average and 0.13 at most with a cutoff of 600 eV and exact projectors (9 holes, in r²SCAN). Between our thin slabs of one compound, the distance of the substrate's own lines from each other varies by up to about 0.4 eV (0.7 in SrTiO₃). No shift of a surface species from a free molecule was checked against measurements, and such a one also has the error of the face's vacuum level. The lines are for this coverage, and include the field of the species in the other cells. In three PBEsol tests outside metals, a quarter of the coverage moved a line by 0.14 to 0.37 eV, or 14 to 27% of the species' change to the vacuum level. A line also depends on its structure: bonds 0.02 Å shorter moved one molecule's Hf 4f by 0.22 eV.", "substrate": {"about": "Its own lines are of a hole on one atom near the clean slab's middle, which is only 4 Å under its outermost atoms, moved by their initial-state shifts to the mean of that element's atoms there.", "binding_energy_eV": {"Al 2p3/2": {"r²SCAN": 77.52, "HSE06": 77.42, "PBEsol": 77.28}, "O 1s": {"r²SCAN": 534.24, "HSE06": 534.16, "PBEsol": 534.34}}, "standard_deviation_of_those_atoms'_levels_in_r²SCAN_eV": {"Al": 0.13, "O": 0.04}, "electronic_permittivity_in_the_slab's_middle_in_r²SCAN": 3.2, "change_of_the_vacuum_level_from_the_clean_face's_in_r²SCAN_eV": 1.41}, "lines": [{"line": "Mo 3d5/2", "atom": "Mo1", "which_is": "Mo in MoOCl4, bonded to O and 4 Cl, and to O of the surface", "atoms_like_it_with_itself": 1, "bond_lengths_ang": {"O": [1.68], "Cl": [2.29, 2.36, 2.38, 2.46], "surface O": [2.04]}, "height_over_the_clean_face's_outermost_heavy_atom_ang": 2.7, "binding_energy_eV": {"r²SCAN": null, "HSE06": null, "PBEsol": null}}, {"line": "Cl 2p3/2", "atom": "Cl2", "which_is": "Cl in MoOCl4, bonded to Mo", "atoms_like_it_with_itself": 1, "bond_lengths_ang": {"Mo": [2.46]}, "hydrogen_bonds": ["accepted from O, 2.13 Å from the H"], "height_over_the_clean_face's_outermost_heavy_atom_ang": 2.8, "rerun": "So r²SCAN and HSE06 were run again from r²SCAN's own ground state, which stops sooner, with less of that transfer, and those are the values here. Where a transfer is real, the first value may be the better one. PBEsol's correction for the images takes the new dipole too. At first r²SCAN gave 202.17 eV.", "doubt": "Its energy was slow to settle, probably as electrons drifted into a level that the hole pulls down. So every functional's value may include some or all of that transfer, and a measured line may be split, or lie higher. ", "binding_energy_eV": {"r²SCAN": 202.29, "HSE06": 202.38, "PBEsol": 202.31}, "shifts": [{"from": "free MoOCl4's Cl bonded to Mo", "eV": {"r²SCAN": -3.5, "HSE06": -3.46, "PBEsol": -3.5}, "initial-state_part_in_r²SCAN_eV": -2.73, "final-state_part_in_r²SCAN_eV": -0.77}], "in_r²SCAN": {"bader_charge_without_and_with_the_hole_e": [-0.61, 0.04], "species'_gain_of_bader_electrons_with_the_hole": 0.2, "correction_for_the_hole's_images_already_included_eV": 2.52}}, {"line": "Cl 2p3/2", "atom": "Cl3", "which_is": "Cl in MoOCl4, bonded to Mo", "atoms_like_it_with_itself": 3, "bond_lengths_ang": {"Mo": [2.29]}, "height_over_the_clean_face's_outermost_heavy_atom_ang": 5.0, "rerun": "So r²SCAN and HSE06 were run again from r²SCAN's own ground state, which stops sooner, with less of that transfer, and those are the values here. Where a transfer is real, the first value may be the better one. PBEsol's correction for the images takes the new dipole too. At first r²SCAN gave 202.51 eV.", "doubt": "Its energy was slow to settle, probably as electrons drifted into a level that the hole pulls down. So every functional's value may include some or all of that transfer, and a measured line may be split, or lie higher. The hole draws much of an electron from the slab, although it lies over 4 Å above the surface. That state may be weak in a spectrum, whose main line would then lie higher.", "binding_energy_eV": {"r²SCAN": 202.71, "HSE06": 202.92, "PBEsol": 202.65}, "shifts": [{"from": "free MoOCl4's Cl bonded to Mo", "eV": {"r²SCAN": -3.08, "HSE06": -2.91, "PBEsol": -3.16}, "initial-state_part_in_r²SCAN_eV": -1.74, "final-state_part_in_r²SCAN_eV": -1.34}], "in_r²SCAN": {"bader_charge_without_and_with_the_hole_e": [-0.42, 0.1], "species'_gain_of_bader_electrons_with_the_hole": 0.46, "correction_for_the_hole's_images_already_included_eV": 2.54}}, {"line": "O 1s", "atom": "O4", "which_is": "O in MoOCl4, bonded to Mo", "atoms_like_it_with_itself": 1, "bond_lengths_ang": {"Mo": [1.68]}, "hydrogen_bonds": ["accepted from O, 1.90 Å from the H"], "height_over_the_clean_face's_outermost_heavy_atom_ang": 2.5, "rerun": "So r²SCAN and HSE06 were run again from r²SCAN's own ground state, which stops sooner, with less of that transfer, and those are the values here. Where a transfer is real, the first value may be the better one. PBEsol's correction for the images takes the new dipole too. At first r²SCAN gave 535.56 eV.", "doubt": "Its energy was slow to settle, probably as electrons drifted into a level that the hole pulls down. So every functional's value may include some or all of that transfer, and a measured line may be split, or lie higher. ", "binding_energy_eV": {"r²SCAN": 535.76, "HSE06": 536.0, "PBEsol": 535.71}, "shifts": [{"from": "the substrate's own line", "eV": {"r²SCAN": 1.52, "HSE06": 1.84, "PBEsol": 1.37}, "initial-state_part_in_r²SCAN_eV": 3.14, "final-state_part_in_r²SCAN_eV": -1.62}, {"from": "free MoOCl4's O bonded to Mo", "eV": {"r²SCAN": -3.36, "HSE06": -3.23, "PBEsol": -3.41}, "initial-state_part_in_r²SCAN_eV": -1.96, "final-state_part_in_r²SCAN_eV": -1.4}], "in_r²SCAN": {"bader_charge_without_and_with_the_hole_e": [-0.72, -0.53], "species'_gain_of_bader_electrons_with_the_hole": 0.38, "correction_for_the_hole's_images_already_included_eV": 2.44}}, {"line": "O 1s", "atom": "O5", "which_is": "surface O bonded to H and Al, and to Mo of the species", "atoms_like_it_with_itself": 1, "bond_lengths_ang": {"H": [0.99], "Al": [2.12], "species Mo": [2.04]}, "hydrogen_bonds": ["donated to O, 1.94 Å from the H", "donated to O, 2.19 Å from the H"], "height_over_the_clean_face's_outermost_heavy_atom_ang": 0.7, "rerun": "So r²SCAN and HSE06 were run again from r²SCAN's own ground state, which stops sooner, with less of that transfer, and those are the values here. Where a transfer is real, the first value may be the better one. PBEsol's correction for the images takes the new dipole too. At first r²SCAN gave 535.79 eV.", "doubt": "Its energy was slow to settle, probably as electrons drifted into a level that the hole pulls down. So every functional's value may include some or all of that transfer, and a measured line may be split, or lie higher. ", "binding_energy_eV": {"r²SCAN": 535.98, "HSE06": 535.98, "PBEsol": 535.92}, "shifts": [{"from": "the substrate's own line", "eV": {"r²SCAN": 1.74, "HSE06": 1.82, "PBEsol": 1.58}, "initial-state_part_in_r²SCAN_eV": 2.45, "final-state_part_in_r²SCAN_eV": -0.71}], "in_r²SCAN": {"bader_charge_without_and_with_the_hole_e": [-1.27, -0.87], "correction_for_the_hole's_images_already_included_eV": 2.42}}, {"line": "Al 2p3/2", "atom": "Al6", "which_is": "surface Al bonded to 5 O", "atoms_like_it_with_itself": 1, "bond_lengths_ang": {"O": [1.78, 1.84, 1.85, 1.86, 1.91]}, "height_over_the_clean_face's_outermost_heavy_atom_ang": -1.4, "binding_energy_eV": {"r²SCAN": 77.95, "HSE06": 77.89, "PBEsol": 77.71}, "shifts": [{"from": "the substrate's own line", "eV": {"r²SCAN": 0.43, "HSE06": 0.48, "PBEsol": 0.43}, "initial-state_part_in_r²SCAN_eV": 0.32, "final-state_part_in_r²SCAN_eV": 0.11}], "in_r²SCAN": {"bader_charge_without_and_with_the_hole_e": [2.5, 2.96], "correction_for_the_hole's_images_already_included_eV": 2.22}}], "agreement_of_the_functionals": {"shifts_whose_sign_they_agree_on": 6, "shifts_whose_sign_they_disagree_on": 0, "their_mean_span": "0.20 eV, or 9% of the shifts' mean size"}, "clean_face's_top_atoms'_binding_energies_in_r²SCAN_eV": ["O bonded to H and 2 Al, 0.0 Å deep: 535.89", "Al bonded to 6 O, 0.9 Å deep: 77.47", "Al bonded to 6 O, 1.2 Å deep: 77.80", "O bonded to 4 Al, 2.2 Å deep: 534.48"], "structure": {"about": "In Å, with z along the outward normal. The atoms with lines are numbered, and the rest of the species and the slab's nearest atoms follow.", "cell_ang": [[12.576, 0.0, 0.0], [-6.288, 10.891, 0.0], [0.0, 0.0, 22.0]], "atoms": ["Mo1 0.00 0.00 0.00", "Cl2 0.99 2.25 0.08", "Cl3 -0.03 0.00 2.28", "O4 -0.70 -1.51 -0.23", "O5 0.14 0.20 -2.02", "Al6 -1.69 0.94 -4.10", "Cl -2.11 1.11 0.05", "Cl 2.21 -0.80 0.10", "H 0.80 0.90 -2.28", "O -3.21 1.36 -4.93", "O -1.14 -0.66 -4.81", "O -0.41 2.02 -4.90", "O -1.71 2.27 -2.81", "H -0.75 -2.49 -1.86", "O -2.71 -0.05 -2.83", "Al 0.25 -1.21 -3.60", "H 1.04 3.05 -1.89", "H 2.02 -1.59 -1.89", "H -1.71 2.13 -1.86", "H -2.61 0.24 -1.92", "H 2.99 0.56 -1.86", "O 1.80 -1.70 -2.82", "O -0.93 -2.28 -2.78", "O 2.68 0.81 -2.73", "Al -4.31 0.38 -3.63", "Al -0.65 3.49 -3.62", "O 0.89 3.01 -2.84", "O 1.31 -0.19 -4.80", "O -2.06 3.95 -4.89", "H -3.97 2.57 -2.72", "Al -3.39 3.00 -5.76", "O -3.99 -1.06 -4.88"]}, "run_times": ["the ground state of a slab in VASP, in PBEsol and then r²SCAN and then HSE06, with its answer to a field (160 atoms): 1,402 s on 16 vCPUs (Intel Xeon).", "a core hole of a slab in VASP, in PBEsol and then r²SCAN and then HSE06, 6 runs (160 atoms): 1,059 to 2,553 s each on 16 vCPUs (AMD EPYC).", "a core hole of a slab in VASP, in r²SCAN and then HSE06, 4 runs (160 atoms): 1,609 to 2,411 s each on 16 vCPUs (AMD EPYC, Intel Xeon)."]}